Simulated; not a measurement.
{"formula": "BaAu2O4", "space_group": "I4_1/a", "property": "shifts of the vibrations at Γ with pressure", "method": {"name": "harmonic modes at Γ, from force constants by perturbation theory in r²SCAN, in cells with 2% less and more volume, with the shape and atoms relaxed", "program": "The DFT code, with our own scripts for the modes and their slopes", "known_error": "In our tests on 14 insulators without moments, half of 62 measured slopes, all under 10 cm⁻¹ per GPa, were met within 0.4, and nine in ten within 1.1."}, "notes": ["A Grüneisen parameter is −d ln ν/d ln V, and a slope is that times the frequency over the bulk modulus, both at zero pressure and 0 K.", "In our tests, two codes' Grüneisen parameters differed by up to 0.15 for lines above 170 cm⁻¹, and mostly by up to 0.4 for those from 90 to 150, and none under 90 was compared. For a line near 90 cm⁻¹ that pressure softens fast, they were −5.9 and −4.4.", "Polar modes are taken at their transverse frequencies.", "The values leave out spin–orbit coupling.", "The remaining notes are on the crystal's structure and ground state.", "In our tests on compounds of Rh, Ir, Pd, Pt or Au with oxygen or a halogen, the gap in r²SCAN was typically 30 to 50% narrower than HSE06's, which may itself be too wide."], "structure": {"origin_choice": 2, "cell": {"a": 6.472, "c": 10.27}, "sites": [["Ba", "4a", 0, 0.25, 0.125], ["Au", "8d", 0, 0, 0.5], ["O", "16f", 0.1491, 0.0153, 0.3291]], "relaxed_in": "r²SCAN", "starting_structure": "a measured one from the Crystallography Open Database"}, "values": {"highest_mode_slope_cm-1_per_GPa": 3.9, "highest_mode_gruneisen_parameter": 0.62, "least_gruneisen_parameter_of_modes_from_50_cm-1": 0.1, "modes": [{"frequency_cm-1": 88, "symmetry": "Au", "allowed_in": "infrared", "gruneisen_parameter": 1.8, "slope_cm-1_per_GPa": 1.6, "kinetic_energy_and_motion": "Au 51%, Ba 46%"}, {"frequency_cm-1": 100, "symmetry": "Bu", "allowed_in": "neither Raman nor infrared", "gruneisen_parameter": 0.5, "slope_cm-1_per_GPa": 0.5, "kinetic_energy_and_motion": "Au 89%"}, {"frequency_cm-1": 102, "symmetry": "Eu", "allowed_in": "infrared", "gruneisen_parameter": 2.3, "slope_cm-1_per_GPa": 2.4, "kinetic_energy_and_motion": "Ba 70%, Au 28%"}, {"frequency_cm-1": 108, "symmetry": "Eg", "allowed_in": "Raman", "gruneisen_parameter": 1.4, "slope_cm-1_per_GPa": 1.5, "kinetic_energy_and_motion": "Ba 97%"}, {"frequency_cm-1": 112, "symmetry": "Au", "allowed_in": "infrared", "gruneisen_parameter": 2.2, "slope_cm-1_per_GPa": 2.5, "kinetic_energy_and_motion": "Au 69%, Ba 29%"}, {"frequency_cm-1": 113, "symmetry": "Bg", "allowed_in": "Raman", "gruneisen_parameter": 2.3, "slope_cm-1_per_GPa": 2.7, "kinetic_energy_and_motion": "Ba 100%"}, {"frequency_cm-1": 117, "symmetry": "Bu", "allowed_in": "neither Raman nor infrared", "gruneisen_parameter": 1.0, "slope_cm-1_per_GPa": 1.2, "kinetic_energy_and_motion": "Au 95%"}, {"frequency_cm-1": 117, "symmetry": "Eu", "allowed_in": "infrared", "gruneisen_parameter": 0.1, "slope_cm-1_per_GPa": 0.1, "kinetic_energy_and_motion": "Au 93%"}, {"frequency_cm-1": 144, "symmetry": "Au", "allowed_in": "infrared", "gruneisen_parameter": 0.9, "slope_cm-1_per_GPa": 1.3, "kinetic_energy_and_motion": "Au 87%"}, {"frequency_cm-1": 189, "symmetry": "Eu", "allowed_in": "infrared", "gruneisen_parameter": 0.71, "slope_cm-1_per_GPa": 1.4, "kinetic_energy_and_motion": "Au 90%"}, {"frequency_cm-1": 194, "symmetry": "Ag", "allowed_in": "Raman", "gruneisen_parameter": 2.33, "slope_cm-1_per_GPa": 4.6, "kinetic_energy_and_motion": "O 100%"}, {"frequency_cm-1": 226, "symmetry": "Eg", "allowed_in": "Raman", "gruneisen_parameter": 1.79, "slope_cm-1_per_GPa": 4.1, "kinetic_energy_and_motion": "O 97%"}, {"frequency_cm-1": 235, "symmetry": "Bu", "allowed_in": "neither Raman nor infrared", "gruneisen_parameter": 0.65, "slope_cm-1_per_GPa": 1.5, "kinetic_energy_and_motion": "Au 99%"}, {"frequency_cm-1": 259, "symmetry": "Bg", "allowed_in": "Raman", "gruneisen_parameter": 1.39, "slope_cm-1_per_GPa": 3.7, "kinetic_energy_and_motion": "O 100%"}, {"frequency_cm-1": 310, "symmetry": "Eu", "allowed_in": "infrared", "gruneisen_parameter": 1.02, "slope_cm-1_per_GPa": 3.2, "kinetic_energy_and_motion": "O 95%"}, {"frequency_cm-1": 318, "symmetry": "Au", "allowed_in": "infrared", "gruneisen_parameter": 1.04, "slope_cm-1_per_GPa": 3.4, "kinetic_energy_and_motion": "O 95%"}, {"frequency_cm-1": 341, "symmetry": "Bu", "allowed_in": "neither Raman nor infrared", "gruneisen_parameter": 1.08, "slope_cm-1_per_GPa": 3.7, "kinetic_energy_and_motion": "O 95%"}, {"frequency_cm-1": 435, "symmetry": "Bg", "allowed_in": "Raman", "gruneisen_parameter": 1.08, "slope_cm-1_per_GPa": 4.8, "kinetic_energy_and_motion": "O 100%"}, {"frequency_cm-1": 448, "symmetry": "Eg", "allowed_in": "Raman", "gruneisen_parameter": 1.01, "slope_cm-1_per_GPa": 4.6, "kinetic_energy_and_motion": "O 100%"}, {"frequency_cm-1": 482, "symmetry": "Ag", "allowed_in": "Raman", "gruneisen_parameter": 0.96, "slope_cm-1_per_GPa": 4.7, "kinetic_energy_and_motion": "O 100%"}, {"frequency_cm-1": 528, "symmetry": "Bu", "allowed_in": "neither Raman nor infrared", "gruneisen_parameter": 0.78, "slope_cm-1_per_GPa": 4.2, "kinetic_energy_and_motion": "O 95%; stretches Au–O"}, {"frequency_cm-1": 540, "symmetry": "Eu", "allowed_in": "infrared", "gruneisen_parameter": 0.7, "slope_cm-1_per_GPa": 3.8, "kinetic_energy_and_motion": "O 91%; stretches Au–O"}, {"frequency_cm-1": 557, "symmetry": "Au", "allowed_in": "infrared", "gruneisen_parameter": 0.7, "slope_cm-1_per_GPa": 4.0, "kinetic_energy_and_motion": "O 88%; stretches Au–O"}, {"frequency_cm-1": 600, "symmetry": "Ag", "allowed_in": "Raman", "gruneisen_parameter": 0.72, "slope_cm-1_per_GPa": 4.4, "kinetic_energy_and_motion": "O 100%; stretches Au–O"}, {"frequency_cm-1": 606, "symmetry": "Au", "allowed_in": "infrared", "gruneisen_parameter": 0.76, "slope_cm-1_per_GPa": 4.7, "kinetic_energy_and_motion": "O 89%; stretches Au–O"}, {"frequency_cm-1": 609, "symmetry": "Eg", "allowed_in": "Raman", "gruneisen_parameter": 0.65, "slope_cm-1_per_GPa": 4.0, "kinetic_energy_and_motion": "O 100%; stretches Au–O"}, {"frequency_cm-1": 611, "symmetry": "Eu", "allowed_in": "infrared", "gruneisen_parameter": 0.7, "slope_cm-1_per_GPa": 4.3, "kinetic_energy_and_motion": "O 91%; stretches Au–O"}, {"frequency_cm-1": 616, "symmetry": "Bu", "allowed_in": "neither Raman nor infrared", "gruneisen_parameter": 0.64, "slope_cm-1_per_GPa": 4.0, "kinetic_energy_and_motion": "O 93%; stretches Au–O"}, {"frequency_cm-1": 625, "symmetry": "Bg", "allowed_in": "Raman", "gruneisen_parameter": 0.62, "slope_cm-1_per_GPa": 3.9, "kinetic_energy_and_motion": "O 100%; stretches Au–O"}], "bulk_modulus_GPa": 98, "percent_change_of_axes_for_1_percent_of_volume": {"a": 0.47, "c": 0.07}}, "ground_state": {"method": "r²SCAN", "program": "dft", "energy_above_hull_meV_per_atom": 0, "magnetic_order": "none"}, "notes_on_the_results": {"notes": ["A separate calculation of its harmonic spectrum, by frozen waves, found no imaginary mode at its own wavevectors."]}, "run_times": {"this_property": ["r²SCAN relaxation in a fixed cell, 5 runs (14 atoms, 200 k-points): from 6 s (1 step) to 11 s (3 steps) on 16 vCPUs (AMD EPYC), summing to 43 s.", "r²SCAN DFPT Γ-point phonons with their ground state, 3 runs (14 atoms, 75 k-points): 22 to 27 s each on 16 vCPUs (AMD EPYC), summing to 76 s.", "Together these used 32 vCPU-minutes."]}}